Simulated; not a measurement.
{"formula": "SrCu3", "space_group": "P6_3/mmc", "property": "optical response and colour of a metal", "method": {"name": "r²SCAN", "program": "dft", "known_error": "In our tests on 21 metals, its reflectance near 633 nm missed the measured one by 4 percentage points in the median, but by 19 to 28 in copper, TiN and AuAl₂, and in an earlier test by 38 in VN."}, "notes": ["The spectrum is that of independent particles, without local fields or spin–orbit coupling. The free electrons' damping isn't calculated, but taken as 0.1 eV. The transitions between bands are smeared by 0.1 eV, and their lifetimes, which would smooth peaks and dips, are left out.", "A reflectance is a flat surface's at normal incidence, and the colour is that of its mirror reflection in daylight. They and ε are means over polarisations. The film is free-standing and has that mean ε, and the sunlight is AM1.5G. The sphere is far smaller than the wavelength, and a value for a range is a mean over photon energy.", "r²SCAN puts the filled d bands of Cu too high, so any transitions from them begin too low, in a true metal by some tenths of an eV.", "The lowest plasmon is taken as the first energy at which ε₁ rises through zero with an ε₂ under 2, or under 5 if that zero is sharp. The strongest peak of energy loss can lie far higher."], "structure": {"cell": {"a": 4.174, "c": 10.461}, "sites": [["Sr", "2c", "1/3", "2/3", 0.25], ["Cu", "2a", 0, 0, 0], ["Cu", "4f", "1/3", "2/3", 0.535]], "relaxed_in": "r²SCAN", "starting_structure": "a calculated one from the Alexandria database"}, "values": {"unscreened_plasma_energy_of_free_electrons_eV": 5.2, "least_unscreened_plasma_energy_over_polarisations_eV": 2.91, "polarisation_of_plasmon_and_onset": "across c", "lowest_plasmon_eV": 7.4, "interband_onset_eV": null, "reflectance_percent": {"450 nm": 50, "550 nm": 56, "633 nm": 63, "650 nm": 64}, "permittivity_at_633_nm": {"ε1": -8.2, "ε2": 6.6}, "interband_ε2": {"0.5 eV": 109, "0.75 eV": 61, "1 eV": 25, "1.25 eV": 12, "1.5 eV": 7.5, "2 eV": 6.2, "3 eV": 4.9, "5 eV": 2.8}, "plasmonic_quality_−ε1/ε2_at_633_nm": 1.2, "colour_CIELAB": {"L*": 80, "a*": 2, "b*": 7, "C*": 7}, "sunlight_absorbed_by_an_opaque_piece_percent": 31, "daylight_through_a_10_nm_film_percent": 49, "width_of_hyperbolic_range_eV": 0.0, "absorption_of_a_small_sphere_in_water_um2_per_um3": {"400 to 700 nm": 28, "700 to 1350 nm": 6.0}, "mean_interband_ε2_from_800_to_2500_nm": 37}, "ground_state": {"method": "r²SCAN", "program": "dft", "energy_above_hull_meV_per_atom": 0, "magnetic_order": "none"}, "notes_on_the_results": {"notes": ["The free electrons' plasma energy is 5.20 eV (6.0 across c and 2.9 along c). The plasmon is given for light polarised across c, where the crystal conducts best. With the transitions between bands, the lowest plasmon lies at 7.40 eV, where that polarisation's ε₁ rises through zero and ε₂, with the free electrons' part, is 1.3. By axis, the lowest plasmons are: 7.40 eV across c and 4.89 eV (a zero at 0.44 eV is too damped) along c.", "Up to 8 eV, the mean ε₂ of the transitions between bands has local peaks of 112 at 0.5 eV, 5.7 at 3.7 eV and 3.7 at 5.4 eV. For light polarised across c, the ε₂ of the transitions between bands is already over 1 at 0.3 eV, the lowest energy that is looked at, so no onset is given. A clear window, in which it stays under 1 just above the plasmon, is looked for only where the plasmon lies under 5 eV.", "At 633 nm, by axis, ε is −13 + 6.8i across c and 0.67 + 6.1i along c. Depending on the polarisation, it reflects 79% across c and 32% along c, a contrast of 47 points.", "Between 0.5 and 5 eV, a small sphere of it in water absorbs with its most prominent peak at 4.13 eV, where its cross-section for each volume is 122 μm² per μm³ and ε is −2.9 + 2.6i for the polarisation that absorbs most. The sphere's plasmon needs ε₁ near −3.5 and a small ε₂.", "From 1.88 eV to 4.14 eV, ε₁ is negative for one polarisation and positive for another, and that is the widest of several such stretches. But to count as hyperbolic it has to be larger in size than ε₂ in both, and no such range is 0.05 eV wide. Within that stretch it comes nearest at 3.20 eV, where ε is −4.7 + 4.8i across c and 4.5 + 4.5i along c."]}, "run_times": {"this_property": ["r²SCAN single point with independent-particle optics (8 atoms, 605 k-points, 125 bands, k·p interpolation between the k-points): 61 s on 4 vCPUs (AMD EPYC)."]}}